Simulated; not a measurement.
{"formula": "C17H9Cl2NO3Pb", "space_group": "P-1", "property": "surface energy and band edges", "of": {"face": "(1 0 -1)", "termination": "HCl (out of C2OH2Cl), with H (out of CH2) at 0.32 Å, CH (out of CH2) at 0.84 Å, C2OH (out of C2OH2Cl) at 1.11 Å and C at 1.35 Å beneath it as cut"}, "method": {"name": "r²SCAN+rVV10 on a slab, with HSE06 for the band edges that are marked so", "program": "dft", "known_error": "In our tests on ten faces, ionisation energies were on average 0.4 eV off in HSE06 and 0.8 in r²SCAN, and up to 1.1 and 1.7 too low (MgO), and seven faces' affinities 0.3 and 0.4 eV off on average, and up to 0.9 and 1.2; the surface energy is untested."}, "notes": ["Layers, chains or molecules can stay where the learned potential left them, with forces under the limit, so the outer atoms' moves are unsure.", "The cut isn't flat, but goes round some atoms.", "The slab is bare and stoichiometric. A learned potential (PET-OMat) chose its cut and starting positions, from which r²SCAN+rVV10 relaxed it, with its middle held. A reconstruction may have been missed."], "caution": "The crystal's structure or ground state is in some doubt; see the notes after the results.", "values": {"surface_energy_J_per_m2": 0.2, "ionisation_energy_eV": 6.28, "electron_affinity_eV": 4.54, "ionisation_energy_hse06_eV": 6.6, "electron_affinity_hse06_eV": 4.32, "gap_at_face_eV": 1.74, "tensile_surface_stress_averaged_over_directions_N_per_m": 0.1, "outer_atoms_move_out_from_slab_middle_A": {"H": 0.03, "Cl": -0.11}}, "structure": {"cell": {"a": 7.074, "b": 10.049, "c": 11.216, "alpha": 102.84, "beta": 102.18, "gamma": 99.56}, "sites": [["N", "2i", 0.2392, 0.3054, 0.1707], ["H", "2i", 0.036, 0.9217, 0.6254], ["H", "2i", 0.1442, 0.7814, 0.2194], ["H", "2i", 0.1736, 0.5789, 0.0543], ["H", "2i", 0.203, 0.3301, -0.009], ["H", "2i", 0.2575, 0.6203, 0.7247], ["H", "2i", 0.3249, 0.4749, 0.8657], ["H", "2i", 0.302, 0.9764, 0.6584], ["H", "2i", 0.3562, 0.1459, 0.5562], ["H", "2i", 0.3699, 0.2336, 0.7869], ["Pb", "2i", 0.3143, 0.0647, 0.1029], ["C", "2i", 0.1684, 0.7193, 0.2864], ["C", "2i", 0.1732, 0.7682, 0.4102], ["C", "2i", 0.1691, 0.8992, 0.5988], ["C", "2i", 0.188, 0.5181, 0.123], ["C", "2i", 0.1909, 0.5797, 0.2482], ["C", "2i", 0.2088, 0.3816, 0.088], ["C", "2i", 0.1998, 0.6875, 0.4985], ["C", "2i", 0.2208, 0.4981, 0.3371], ["C", "2i", 0.2282, 0.5526, 0.4677], ["C", "2i", 0.2482, 0.362, 0.2922], ["C", "2i", 0.2646, 0.4681, 0.556], ["C", "2i", 0.2762, 0.5165, 0.6854], ["C", "2i", 0.2957, 0.3322, 0.5118], ["C", "2i", 0.2973, 0.2769, 0.3806], ["C", "2i", 0.3137, 0.4323, 0.7661], ["C", "2i", 0.3321, 0.2485, 0.5951], ["C", "2i", 0.3399, 0.2971, 0.7216], ["O", "2i", 0.1518, 0.8954, 0.4688], ["O", "2i", 0.191, 0.7631, 0.6115], ["O", "2i", 0.3422, 0.1629, 0.3445], ["Cl", "2i", 0.0777, 0.0515, 0.8713], ["Cl", "2i", 0.3844, 0.7798, 0.9749]], "relaxed_in": "r²SCAN+rVV10", "starting_structure": "a measured one from the Crystallography Open Database", "slab": {"atoms": 198, "thickness_A": 19.5, "surface_cell": {"a": 10.05, "b": 11.93, "gamma": 107.9}}}, "ground_state": {"method": "r²SCAN+rVV10", "program": "dft", "energy_above_hull_meV_per_atom": 242, "magnetic_order": "none"}, "notes_on_the_results": {"notes": ["The cut breaks 1.8 Pb–Cl (3.07 Å) bonds per nm², besides 3.5 H–Cl (2.71 to 2.73 Å) contacts, for the two new faces together.", "The values leave out spin–orbit coupling, which takes the crystal's gap from 1.74 to 1.74 eV, and can move both band edges.", "The remaining notes are on the crystal's structure and ground state.", "Its volume ends 5% smaller than in the measured structure from which it began. The calculation leaves out thermal and zero-point expansion.", "Spin–orbit coupling narrows the gap in r²SCAN+rVV10 little, if at all. In our tests on such compounds of Pb, Bi or Po, that gap was typically 20 to 30% narrower than HSE06's, which may itself be too wide."]}, "run_times": {"this_property": ["The learned potential PET-OMat, first guess at the structure, which DFT may not use (66 atoms): 60 s on 4 vCPUs (AMD EPYC).", "The learned potential PET-OMat, screening and relaxations of candidate slabs, 6 runs: from 10 s (at most 128 atoms) to 24 min (at most 200 atoms, 11 faces) on 16 vCPUs (AMD EPYC), summing to 46 min.", "r²SCAN+rVV10 relaxation in a fixed cell, 10 runs (4 k-points, cell with vacuum): from 86 s (132 atoms, 9 steps) to 5.2 min (198 atoms, 22 steps) on 16 vCPUs (AMD EPYC), summing to 26 min.", "r²SCAN+rVV10 single point, 17 runs: from 14 s (66 atoms, 16 k-points) to 61 s (198 atoms, 4 k-points, cell with vacuum) on 16 vCPUs (AMD EPYC), summing to 9.8 min.", "r²SCAN+rVV10 single point with band energies, 7 runs: from 11 s (66 atoms, 12 k-points, bands at 1 k-point) to 2.0 min (198 atoms, 4 k-points, bands at 14 k-points, cell with vacuum) on 16 vCPUs (AMD EPYC), summing to 9.3 min.", "HSE06 single point with band energies (66 atoms, 12 k-points, bands at 2 k-points): 32 s on 32 vCPUs (AMD EPYC).", "HSE06 single point, 4 runs (132 atoms, cell with vacuum): from 2.2 min (2 k-points) to 3.1 min (4 k-points) on 16 vCPUs (AMD EPYC), summing to 11 min.", "Together these used 28 vCPU-hours.", "These runs were for 5 cuts of its faces together."]}}